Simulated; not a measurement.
{"formula": "Cs2KSnF8", "space_group": "P2/m", "property": "magnetic ground state among collinear orders", "method": {"name": "r²SCAN", "program": "dft", "known_error": "On insulators without a U in our tests, it told rightly whether a magnet has a net moment or is an antiferromagnet in 124 of 135, missed measured ordered moments by 0.4 μB on average, and gave an order to 9 of 22 that really have none. Its competing phases and elements may have used any of our builds. Put on one zero, their energies agreed within 0.13 meV per atom in nine of ten, but about one magnetic run in fifty ended in another state."}, "notes": ["The moments are spins alone, and a site's is that within a sphere whose radius is about 0.4 of its atom's shortest bond.", "A label such as F1 counts that element's sites, in the structure's order.", "The values with spin–orbit coupling rest on a further run, with no atom moved and the spins started along c. All the others leave it out.", "Where the moments lie on non-metals, the gap in r²SCAN can be far narrower than a hybrid functional's."], "caution": "Some of these results are doubtful; see the notes after them.", "values": {"magnetic_order": "ferromagnetic", "kind_of_order_is_decided_in_this_method": false, "net_moment_μB_per_formula_unit": 1.0, "magnetisation_T": 0.046, "site_moments_μB": {"F1": 0.47}, "with_spin_orbit": {"sizes_of_spin_moments_μB": {"F": {"from": 0.0, "to": 0.47}}, "net_spin_moment_μB_per_formula_unit": 1.0}, "without_it_on_the_same_k_points": {"sizes_of_spin_moments_μB": {"F": {"from": 0.0, "to": 0.47}}, "net_spin_moment_μB_per_formula_unit": 1.0}}, "structure": {"cell": {"a": 5.127, "b": 8.109, "c": 6.147, "beta": 96.09}, "sites": [["Cs", "2i", 0, 0.2595, 0], ["K", "1g", 0.5, 0, 0.5], ["Sn", "1h", 0.5, 0.5, 0.5], ["F", "2m", -0.009, 0, 0.3403], ["F", "2n", 0.1505, 0.5, 0.3354], ["F", "4o", 0.4154, 0.3198, 0.7016]], "relaxed_in": "r²SCAN", "starting_structure": "a calculated one from the Alexandria database"}, "ground_state": {"method": "r²SCAN", "program": "dft", "energy_above_hull_meV_per_atom": 74}, "notes_on_the_results": {"notes": ["The lowest orders that were compared lie within 1 meV per magnetic atom of each other, so in this method the crystal would order only below about 10 K, if at all, unless other pairs of spins couple more strongly.", "The magnetic order is undecided, since the lowest states are too close to rank with confidence. One of them has opposed spins and no net moment, and the values are for another.", "This is the lowest state found from 17 collinear starts. With the full k-points, and relaxed only where that promised a gain, the best other state, in which the share of F1–F1 pairs that are opposed is all at 4.20 Å, all at 5.13 Å and all at 8.11 Å, lies within 0.1 meV per magnetic atom of it. The gap depends on the order: in r²SCAN and on the same k-points, another state, with opposed spins and no net moment, has a gap that is 0.06 eV wider. The atoms that count as magnetic here are 1/4 of the F."]}}